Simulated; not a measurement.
{"formula": "CaY3Mg2", "space_group": "P4/mmm", "property": "a calculation that gave no result", "of": {"calculation": "magnetocrystalline anisotropy", "settings": {"functional": "r2SCAN", "self-consistent": false}}, "method": {"name": "magnetocrystalline anisotropy, for the crystal as relaxed in r²SCAN", "program": "dft"}, "caution": "The crystal's structure or ground state is in some doubt; see the notes after the results.", "structure": {"cell": {"a": 3.81, "c": 12.831}, "sites": [["Ca", "1a", 0, 0, 0], ["Y", "1d", 0.5, 0.5, 0.5], ["Y", "2h", 0.5, 0.5, 0.2091], ["Mg", "2g", 0, 0, 0.3542]], "relaxed_in": "r²SCAN", "starting_structure": "a calculated one from the Alexandria database"}, "ground_state": {"method": "r²SCAN", "program": "dft", "energy_above_hull_meV_per_atom": 52, "magnetic_order": "antiferromagnetic", "kind_of_order_is_decided_in_this_method": false}, "notes_on_the_results": {"notes": ["The anisotropy is not settled, since the spins' response to spin–orbit coupling could not be solved.", "The remaining notes are on the crystal's structure and ground state.", "The magnetic order is undecided, since the lowest states are too close to rank with confidence. DFT often gives a metal weak moments that the real one lacks, so this one's may not be real.", "In its magnetic order, a distortion strains the crystal by up to 0.5%, which is averaged out in the structure that is given."]}, "run_times": {"this_calculation": ["r²SCAN single point with force-theorem magnetic anisotropy, stopped by an error (12 atoms, 150 k-points, spin-polarised): 94 s on 16 vCPUs (AMD EPYC)."]}}